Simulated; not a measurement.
{"formula": "MnNi3Cu", "space_group": "C2", "property": "electric field gradients and quadrupole couplings", "method": {"name": "r²SCAN", "program": "our DFT code", "known_error": "In our tests on 74 crystals, none a known magnet or with a U, 83 quadrupole couplings lay typically 10% from the measured ones, but small ones can be far off, and in four salts with nearly degenerate d orbitals Fe's Mössbauer splittings were mostly 1.6 to 3 times too large."}, "notes": ["The gradients are for atoms at rest. Vzz is the tensor's principal value of largest size. A coupling is the size of eQVzz/h, for the isotope's tabulated quadrupole moment Q (Stone, IAEA, INDC(NDS)-0833, 2021). A site's number counts its element's sites in the structure's order.", "The gradients are those of the magnetic state, whose order, uneven filling of the orbitals or slight distortion can give a site a gradient or an asymmetry that the structure's symmetry forbids. Where it makes a site's atoms differ, the largest is given. An NQR line leaves out the hyperfine field of that order, which would split it.", "The remaining notes are on the crystal's structure and ground state.", "r²SCAN can give a metal moments that are too large, or that the real one lacks, and can choose the wrong order."], "caution": "Some of these results are doubtful; see the notes after them.", "values": {"sites": {"Mn": {"Vzz_1e21_V_per_m2": 0.89, "asymmetry": 0.62, "isotope": "55Mn", "quadrupole_coupling_size_MHz": 7.07, "highest_NQR_line_MHz": 1.99}, "Ni1": {"Vzz_1e21_V_per_m2": -1.67, "asymmetry": 0.71, "isotope": "61Ni", "quadrupole_coupling_size_MHz": 6.53, "highest_NQR_line_MHz": 3.53}, "Ni2": {"Vzz_1e21_V_per_m2": 1.03, "asymmetry": 0.52, "isotope": "61Ni", "quadrupole_coupling_size_MHz": 4.05, "highest_NQR_line_MHz": 2.11}, "Ni3": {"Vzz_1e21_V_per_m2": 1.43, "asymmetry": 0.81, "isotope": "61Ni", "quadrupole_coupling_size_MHz": 5.6, "highest_NQR_line_MHz": 3.09}, "Cu1": {"Vzz_1e21_V_per_m2": 1.94, "asymmetry": 0.34, "Vzz_axis": "along b", "isotope": "63Cu", "quadrupole_coupling_size_MHz": 10.3, "highest_NQR_line_MHz": 5.27}, "Cu2": {"Vzz_1e21_V_per_m2": -1.01, "asymmetry": 0.92, "Vzz_axis": "towards a neighbouring Ni", "isotope": "63Cu", "quadrupole_coupling_size_MHz": 5.37, "highest_NQR_line_MHz": 3.04}}}, "structure": {"cell": {"a": 11.174, "b": 4.353, "c": 4.829, "beta": 104.82}, "sites": [["Mn", "4c", 0.1047, 0, 0.2181], ["Ni", "4c", 0.105, 0.1593, 0.7115], ["Ni", "4c", 0.201, 0.4985, 0.3969], ["Ni", "4c", 0.2004, 0.6604, 0.9006], ["Cu", "2a", 0, 0.4955, 0], ["Cu", "2b", 0, 0.6413, 0.5]], "relaxed_in": "r²SCAN", "starting_structure": "a calculated one from the Alexandria database"}, "ground_state": {"method": "r²SCAN", "program": "our DFT code", "energy_above_hull_meV_per_atom": 119, "magnetic_order": "ferromagnetic"}, "notes_on_the_results": {"notes": ["By Löwdin's projections, Cu1's d orbitals hold 9.75 electrons, and dxy + dx²−y² − (dxz + dyz)/2 − dz² is +0.02, with z along the axis of Vzz; Cu2's d orbitals hold 9.74 electrons, and dxy + dx²−y² − (dxz + dyz)/2 − dz² is −0.01, with z along the axis of Vzz. These counts move charge from anions to cations, so they compare only between sites with like neighbours, and to about 0.03 electron. A positive imbalance makes Vzz more positive, but uneven p orbitals, which aren't counted, often outweigh it.", "The gradient at Ni1, Ni2 and Ni3 is less sure than the known error says. In our repeats of gradients over 0.3 × 10²¹ V/m² that passed our other checks, our DFT code's and VASP's sizes differed by over a quarter at 17 of 48 sites of Ni and 12 of 44 of Ir, against 4% of all others.", "At Mn, Ni1, Ni2 and Ni3, a coarser mesh of k-points may change the gradient by up to a quarter, or by 0.04 × 10²¹ V/m² where it is small.", "Where the asymmetry is near 1, Vzz's sign and axis say little."]}, "run_times": {"this_property": ["Our DFT code, r²SCAN single point with electric field gradients, 2 runs (10 atoms, spin-polarised): 3.0 min (1,750 k-points) and 8.9 min (3,840 k-points) on 16 vCPUs (AMD EPYC).", "Our DFT code, r²SCAN single point (10 atoms, 800 k-points, spin-polarised): 2.1 min on 16 vCPUs (AMD EPYC).", "Together these used 3.7 vCPU-hours."]}}